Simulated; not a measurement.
{"formula": "CaMn3V4O12", "space_group": "Im-3", "property": "phonon-limited electrical resistivity", "method": {"name": "Harmonic phonons and their coupling to each spin's electrons by linear response in PBEsol, without spin–orbit coupling, and then the Boltzmann equation with the spins held in the ground state's order, whose result our own script scales to the converged plasma energies", "program": "dft", "known_error": "It leaves out magnons and disorder of the spins, and in our tests it gave 0.24 to 0.79 times the measured resistivities of seven magnets that are ordered at 300 K, and Fe's current a polarisation of 21%, against 77% measured in a film (arXiv:2412.20531)."}, "notes": ["The mesh of phonons stands for a supercell 13 Å wide.", "The current is shared between the spins by Ziman's formula, as if only phonons scattered, and no collision flipped a spin.", "Magnons and disorder of the spins are left out. They add to the resistivity and mix the two spins' currents, the more so the nearer the ordering temperature is, which isn't calculated here.", "A magnet's phonons are interpolated plainly, with no correction from the mesh for the Fermi surface, which can put λ a fifth or more off.", "These numbers are for spins that are held in order, which can itself make directions differ. If the real crystal orders only below 300 K, or not at all, then at 300 K its current isn't polarised, and any disordered moments may scatter more than the phonons do.", "It's in PBEsol since we don't run r²SCAN's linear response on magnets.", "The remaining notes are on the crystal's structure and ground state.", "Without a U, r²SCAN can turn an insulating oxide or halide with moments into a metal.", "r²SCAN can give a metal moments that are too large, or that the real one lacks, and can choose the wrong order."], "caution": "Some of these results are doubtful; see the notes after them.", "values": {"resistivity_300K_microohm_cm": 86, "current_weighted_mean_free_path_300K_nm": 4.1, "currents_spin_polarisation_towards_the_majority_percent": 18, "carriers_by_spin": {"majority": {"plasma_energy_eV": 2.0, "states_at_fermi_level_per_eV_per_atom": 0.42, "electron_phonon_coupling_lambda": 0.58, "transport_electron_phonon_coupling": 0.62}, "minority": {"plasma_energy_eV": 0.8, "states_at_fermi_level_per_eV_per_atom": 0.065, "electron_phonon_coupling_lambda": 0.13, "transport_electron_phonon_coupling": 0.14}}}, "structure": {"cell": {"a": 7.373}, "sites": [["Ca", "2a", 0, 0, 0], ["Mn", "6b", 0, 0.5, 0.5], ["V", "8c", 0.25, 0.25, 0.25], ["O", "24g", 0, 0.1803, 0.3064]], "relaxed_in": "r²SCAN", "starting_structure": "a calculated one from the Materials Project"}, "ground_state": {"method": "r²SCAN", "program": "dft", "energy_above_hull_meV_per_atom": 1, "magnetic_order": "ferromagnetic"}, "notes_on_the_results": {"notes": ["The values aren't for the structure given, but for the one to which it relaxes again in PBEsol, where its volume is 1.8% smaller. The moments within its atoms' spheres are 4% below the ground state's, and its net moment is 18.74 μB per formula unit, against the ground state's 19.00.", "Any mean free path isn't scaled to the converged plasma energies, and its convergence wasn't checked. With an eighth of the points on the mesh for the Fermi surface, the resistivity differs by 2%. For any spin that carries much of the current, the full mesh's density of states is within 3% of the converged one. The phonons' own mesh wasn't refined.", "The remaining notes are on the crystal's structure and ground state.", "The V ions lie on a symmetry axis and, by a rough count from the net moment, may have their d level partly filled, and no run started from a Jahn–Teller distortion that alternates from ion to ion. So r²SCAN could have missed a gap that needs such a distortion, or an order of the orbitals or charges."]}, "run_times": {"this_property": ["PBEsol single point (20 atoms, 4×4×4 k-mesh, spin-polarised): 13 s on 4 vCPUs (Intel Xeon).", "PBEsol single point (20 atoms, 8×8×8 k-mesh, spin-polarised): 10 s on 16 vCPUs (Intel Xeon).", "PBEsol relaxation (20 atoms, 6×6×6 k-mesh, spin-polarised, 6 steps): 19 s on 16 vCPUs (Intel Xeon).", "PBEsol DFPT electron–phonon coupling with its ground state and Boltzmann resistivity (20 atoms, 6×6×6 k-mesh, 2×2×2 q-mesh, 14×14×14 fine k- and q-mesh, spin-polarised): 62 min on 60 vCPUs (Intel Xeon).", "Together these used 62 vCPU-hours."]}}